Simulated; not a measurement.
{"formula": "CoTeSe2", "space_group": "P2_1/m", "property": "optical response and colour of a metal", "method": {"name": "r²SCAN+rVV10", "program": "dft", "known_error": "In our tests on 21 metals, its reflectance near 633 nm missed the measured one by 4 percentage points in the median, but by 19 to 28 in copper, TiN and AuAl₂, and in an earlier test by 38 in VN."}, "notes": ["The spectrum is that of independent particles, without local fields or spin–orbit coupling. The free electrons' damping isn't calculated, but taken as 0.1 eV. The transitions between bands are smeared by 0.1 eV, and their lifetimes, which would smooth peaks and dips, are left out.", "A reflectance is a flat surface's at normal incidence, and the colour is that of its mirror reflection in daylight. They and ε are means over polarisations. The film is free-standing and has that mean ε, and the sunlight is AM1.5G. The sphere is far smaller than the wavelength, and a value for a range is a mean over photon energy.", "Local fields would change ε most for light polarised perpendicular to its layers.", "The lowest plasmon is taken as the first energy at which ε₁ rises through zero with an ε₂ under 2, or under 5 if that zero is sharp. The strongest peak of energy loss can lie far higher. Over 8 eV ε₁ often grazes zero, so the plasmon can be many eV wide, and another zero could have counted. Its energy hasn't been tested against measurement."], "values": {"unscreened_plasma_energy_of_free_electrons_eV": 2.46, "least_unscreened_plasma_energy_over_polarisations_eV": 1.49, "polarisation_of_plasmon_and_onset": "in the direction in which the crystal conducts best", "lowest_plasmon_eV": 19.77, "interband_onset_eV": null, "reflectance_percent": {"450 nm": 46, "550 nm": 47, "633 nm": 48, "650 nm": 47}, "permittivity_at_633_nm": {"ε1": 7.6, "ε2": 19}, "interband_ε2": {"0.5 eV": 31, "0.75 eV": 20, "1 eV": 21, "1.25 eV": 19, "1.5 eV": 16, "2 eV": 19, "3 eV": 12, "5 eV": 5.2}, "colour_CIELAB": {"L*": 74, "a*": -1, "b*": 1, "C*": 1}, "sunlight_absorbed_by_an_opaque_piece_percent": 52, "daylight_through_a_10_nm_film_percent": 25, "width_of_hyperbolic_range_eV": 0.0, "absorption_of_a_small_sphere_in_water_um2_per_um3": {"400 to 700 nm": 15, "700 to 1350 nm": 6.0}, "mean_interband_ε2_from_800_to_2500_nm": 20}, "structure": {"cell": {"a": 5.817, "b": 3.625, "c": 8.685, "beta": 97.08}, "sites": [["Co", "2e", 0.238, 0.25, 0.0088], ["Te", "2e", 0.3583, 0.25, 0.564], ["Se", "2e", 0.6217, 0.25, 0.1324], ["Se", "2e", 0.8854, 0.25, 0.8454]], "relaxed_in": "r²SCAN+rVV10", "starting_structure": "a calculated one from the Alexandria database"}, "ground_state": {"method": "r²SCAN+rVV10", "program": "dft", "energy_above_hull_meV_per_atom": 125, "magnetic_order": "none"}, "notes_on_the_results": {"notes": ["The free electrons' plasma energy is 2.46 eV (3.6 along b, 1.6 at 35° from c and 1.5 at 42° from a). The plasmon is given for light polarised in the direction in which the crystal conducts best. That polarisation's ε₁ first rises through zero at 0.90 eV, but with an ε₂ of 22 that is too damped to count as a plasmon. The lowest zero that is sharp, or has little loss, is the plasmon at 19.77 eV.", "For light polarised in the direction in which the crystal conducts best, the ε₂ of the transitions between bands is already over 1 at 0.3 eV, the lowest energy that is looked at, so no onset is given. A clear window, in which it stays under 1 just above the plasmon, is looked for only where the plasmon lies under 5 eV.", "At 633 nm, by axis, ε is 2.0 + 17i at 16° from a, 7.9 + 14i at 23° from c and 13 + 25i along b. Depending on the polarisation, the reflectance runs from 39 to 53%, a contrast of 13 points by the unrounded values.", "The absorption of a small sphere of it in water has no strong, clear peak between 0.5 and 5 eV, but rises to 84 μm² per μm³ by 5 eV. The sphere's plasmon needs ε₁ near −3.5 and a small ε₂.", "From 4.86 eV to 7.78 eV, ε₁ is negative for one polarisation and positive for another, and that is the widest of several such stretches. But to count as hyperbolic it has to be larger in size than ε₂ in both, and no such range is 0.05 eV wide. Within that stretch it comes nearest at 5.72 eV, where ε is −1.6 + 4.1i at 24° from c and 1.6 + 4.0i at 31° from a.", "The remaining notes are on the crystal's structure and ground state.", "The crystal's relaxation began in space group P-1 with 8 atoms in the primitive cell, and ended within 0.03 Å of the higher symmetry of space group P2_1/m."]}, "run_times": {"this_property": ["r²SCAN+rVV10 single point with independent-particle optics (8 atoms, 336 k-points, 62 empty bands, k·p interpolation between the k-points): 27 min on 16 vCPUs (AMD EPYC)."]}}